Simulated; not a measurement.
{"formula": "Sb4Te3", "space_group": "R-3m", "property": "Seebeck coefficient against doping and temperature", "of": {"carriers": "holes"}, "method": {"name": "Boltzmann equation at a constant relaxation time, on HSE06's bands with spin–orbit coupling, as our own script fitted them to its levels and r²SCAN's", "program": "The DFT code and BoltzTraP2 26.3.1", "known_error": "In our tests on five undoped semimetals at 300 K, it had the wrong sign in two, and missed the measured coefficients by 8 to 79 μV/K, while it gave another, Fe₂VAl, a false gap of about 1 eV. In later tests with the DFT code on ScAs and WSi₂, whose bands overlap by over 1 eV, it had the right signs, and missed their small coefficients by up to 7 μV/K. In our tests on 16 doped crystals with gaps under 1 eV in r²SCAN, it missed 66 measured coefficients by 20 μV/K in the median, and nine in ten by under 70."}, "notes": ["BoltzTraP2 interpolated the bands from 650 k-points that symmetry leaves distinct, and misses further points near the edges by about 8 meV.", "The undoped values hang on the gap, and the coefficient above all on the assumption that electrons and holes have the same relaxation time.", "Each mass is that of one parabolic band with as many holes and the same conductivity or Seebeck coefficient. Those are of the holes alone, and count the undoped crystal's own among them.", "The values without an axis are for grains of all orientations side by side.", "While one sign of carrier conducts, the coefficient depends on how the relaxation time changes with energy, and not on its length. The second set of values has scattering in proportion to the density of states, which in doped crystals missed measurements by more, nearly always falling short, and sometimes had the wrong sign.", "The highest power factor is sought among the dopings of 10¹⁷ to 10²¹ per cm³ that give the coefficient the carriers' own sign, and leave the Fermi level within 0.5 eV of the gap.", "Doping only moves the Fermi level in the static crystal's bands, which is crude at 10²¹ per cm³. Phonon drag and polarons are left out, and whether the crystal can be so doped or so heated isn't calculated.", "The remaining notes are on the crystal's structure and ground state.", "The ground state's two gaps alone don't show whether spin–orbit coupling has inverted the bands."], "caution": "Some of these results are doubtful; see the notes after them.", "values": {"net_doping_per_cm3": [1e+18, 1e+19, 1e+20, 1e+21], "seebeck_coefficient_microvolt_per_K": {"300 K": [214, 169, 61, 6], "600 K": [58, 110, 114, 21], "900 K": [11, 28, 109, 39]}, "seebeck_coefficient_with_scattering_by_density_of_states_microvolt_per_K": {"300 K": [229, 109, -2, 14], "600 K": [134, 124, 31, 5], "900 K": [88, 87, 57, 0]}, "seebeck_coefficient_by_axis_microvolt_per_K": {"a": {"300 K": [216, 170, 59, 4], "600 K": [63, 112, 112, 17], "900 K": [15, 32, 108, 34]}, "c": {"300 K": [205, 168, 69, 12], "600 K": [38, 99, 125, 33], "900 K": [-7, 13, 115, 56]}}, "conductivity_over_relaxation_time_1e18_per_ohm_m_s": {"300 K": [0.9, 4.5, 28, 77], "600 K": [5.9, 6.9, 23, 76], "900 K": [14, 15, 22, 74]}, "conductivity_over_relaxation_time_by_axis_1e18_per_ohm_m_s": {"a": {"300 K": [1.1, 5.6, 34, 89], "600 K": [7.3, 8.5, 29, 89], "900 K": [18, 18, 27, 86]}, "c": {"300 K": [0.46, 2.2, 14, 51], "600 K": [3.2, 3.6, 12, 51], "900 K": [8.2, 8.4, 12, 50]}}, "undoped_seebeck_coefficient_microvolt_per_K": {"300 K": 145, "600 K": 51, "900 K": 8}, "undoped_seebeck_coefficient_with_scattering_by_density_of_states_microvolt_per_K": {"300 K": 243, "600 K": 135, "900 K": 88}, "undoped_seebeck_coefficient_by_axis_microvolt_per_K": {"a": {"300 K": 148, "600 K": 55, "900 K": 13}, "c": {"300 K": 130, "600 K": 29, "900 K": -10}}, "undoped_conductivity_over_relaxation_time_1e18_per_ohm_m_s": {"300 K": 0.67, "600 K": 5.9, "900 K": 14}, "undoped_conductivity_over_relaxation_time_by_axis_1e18_per_ohm_m_s": {"a": {"300 K": 0.83, "600 K": 7.2, "900 K": 17}, "c": {"300 K": 0.34, "600 K": 3.1, "900 K": 8.2}}, "undoped_carriers_of_each_sign_per_cm3": {"300 K": 1.1e+18, "600 K": 1.3e+19, "900 K": 4.3e+19}, "fermi_level_below_the_valence_band_top_eV": {"300 K": [-0.03, 0.03, 0.16, 0.42], "600 K": [-0.01, 0.01, 0.13, 0.42], "900 K": [0.01, 0.01, 0.1, 0.41]}, "conductivity_mass_in_electron_masses": {"300 K": [0.058, 0.063, 0.1, 0.37], "600 K": [0.089, 0.091, 0.12, 0.37], "900 K": [0.13, 0.14, 0.16, 0.38]}, "seebeck_mass_in_electron_masses": {"300 K": [0.34, 0.35, 0.45, 0.2], "600 K": [0.41, 0.42, 0.48, 0.35], "900 K": [0.48, 0.48, 0.5, 0.44]}, "highest_power_factor_over_relaxation_time_1e10_W_per_m_K2_s": {"300 K": 13, "600 K": 31, "900 K": 35}, "doping_at_that_power_factor_per_cm3": {"300 K": 2e+19, "600 K": 9e+19, "900 K": 2e+20}, "seebeck_coefficient_at_that_power_factor_microvolt_per_K": {"300 K": 139, "600 K": 118, "900 K": 102}, "gap_of_these_bands_eV": 0.11}, "structure": {"cell": {"a": 4.304, "c": 42.137}, "sites": [["Sb", "6c", 0, 0, 0.1485], ["Sb", "6c", 0, 0, 0.2868], ["Te", "3a", 0, 0, 0], ["Te", "6c", 0, 0, 0.4201]], "relaxed_in": "r²SCAN+rVV10", "starting_structure": "a calculated one from the Materials Cloud three-dimensional crystals database, as copied in the data set Massive Atomic Diversity"}, "ground_state": {"method": "r²SCAN+rVV10", "program": "dft", "energy_above_hull_meV_per_atom": 6, "magnetic_order": "none"}, "notes_on_the_results": {"notes": ["The bands are r²SCAN's, corrected by a fit to HSE06's own levels at 56 k-points. Near the edges the fit misses a point that is left out of it by about 11 meV, on average.", "The bands have a gap of 0.11 eV, against a gap of 0.06 eV in r²SCAN with spin–orbit coupling. A narrow gap or an overlap can change much with the method, and these results with it. HSE06 was made self-consistent on a thin k-mesh, which can widen a narrow gap by about 0.05 eV.", "Within 0.3 eV of their top, the valence bands have maxima at a point near k = (0.16, 0, 0.72) (6 valleys) and at a point near k = (0.07, 0.08, 1.46) (6 valleys, 0.19 eV lower). Here k is in the reciprocal axes of the conventional cell. Near the conduction band's bottom the fit misses one of HSE06's own levels by 42 meV. Valleys with a barrier of under 15 meV between them count as one.", "If the real crystal has a gap, even HSE06 may leave it too narrow or closed, since the structure was relaxed without one, which can move the bonds that set it.", "The undoped crystal's own electrons and holes change the coefficient by 10 μV/K or more up to 10¹⁸ per cm³ at 300 K, up to 10¹⁹ at 600 K and up to 10²⁰ at 900 K, and the second set's often at heavier doping and lower temperature too. Those values hang on the gap, and on giving electrons and holes the same relaxation time.", "The remaining notes are on the crystal's structure and ground state.", "The ground state's bands, in r²SCAN+rVV10, touch or overlap only slightly, and that functional can close a real gap."]}, "run_times": {"this_property": ["r²SCAN single point, 2 runs (7 atoms): 5 s (49 k-points) and 9 s (196 k-points) on 4 vCPUs.", "r²SCAN single point with band energies, 4 runs (7 atoms, 98 k-points): from 12 s (bands at 50 k-points) to 18 s (bands at 89 k-points) on 4 vCPUs (Intel Xeon), summing to 55 s.", "r²SCAN single point with band energies (7 atoms, 98 k-points, bands at 341 k-points): 10 s on 16 vCPUs (AMD EPYC).", "r²SCAN+SOC single point with band energies, 11 runs (7 atoms, 100 k-points): from 7 s (bands at 24 k-points) to 22 s (bands at 88 k-points) on 16 vCPUs (AMD EPYC), summing to 3.0 min.", "r²SCAN+SOC single point with band energies (7 atoms, 100 k-points, bands at 4 k-points): 29 s on 4 vCPUs (Intel Xeon).", "Gaussian-process model of a hybrid's correction to the bands, 4 runs: 2 to 3 s each on 4 vCPUs (AMD EPYC), summing to 9 s.", "HSE06+SOC single point with band energies, 3 runs (7 atoms, 16 k-points, light settings): from 96 s (bands at 20 k-points) to 3.5 min (bands at 16 k-points) on 16 vCPUs, summing to 6.9 min.", "BoltzTraP2, band interpolation and Boltzmann transport (7 atoms, 8 bands, 650 irreducible k-points): 16 s on 4 vCPUs (AMD EPYC).", "BoltzTraP2, band interpolation and search for valleys (7 atoms, 8 bands, 650 irreducible k-points): 14 s on 4 vCPUs (AMD EPYC).", "Together these used 2.8 vCPU-hours."]}}